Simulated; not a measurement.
{"formula": "Ti4Ta2Al3C3", "space_group": "C2/c", "property": "relaxed structure and formation energy", "method": {"name": "r²SCAN", "program": "dft", "known_error": "On alloys and other crystals with few anions or none in our tests, it missed measured formation enthalpies by 0.05 eV per atom and volumes by 1.5% on average. Its competing phases and elements may have used any of our builds. Put on one zero, their energies agreed within 0.13 meV per atom in nine of ten, but about one magnetic run in fifty ended in another state."}, "notes": ["A learned potential took the relaxation's first steps, and DFT finished it. No distortion of lower symmetry was looked for, except any that an order of spins or orbitals brings, so the crystal may be unstable against one.", "The values with spin–orbit coupling rest on a further run, with no atom moved. All the others leave it out.", "The hull is built from a list of measured and predicted phases of these elements, in the same method. Most of those were relaxed by a learned potential and then loosely by DFT, which in a few left the potential's cell as it was.", "In our tests the cohesive energies of 22 transition metals missed by 0.4 eV per atom on average, and a compound carries its elements' errors in proportion.", "The states at the Fermi level are averaged over about 0.1 eV.", "A label such as Ti1 counts that element's sites, in the structure's order.", "The formation energy is relative to ω-Ti (lower in r²SCAN than its usual form), bcc Ta, fcc Al and graphite.", "Our list of phases has no other structure of this formula, so none was compared."], "values": {"formation_energy_eV_per_atom": -0.756, "energy_above_hull_meV_per_atom": 0, "cohesive_energy_eV_per_atom": 6.44, "band_gap_eV": 0.0, "states_at_fermi_level_per_eV_per_atom": 0.35, "unenhanced_sommerfeld_coefficient_mJ_per_K2_per_mol_of_atoms": 0.81, "density_g_per_cm3": 6.65, "volume_Å3_per_atom": 13.95, "magnetic_order": "none", "formation_energy_with_spin_orbit_eV_per_atom": -0.755, "band_gap_with_spin_orbit_eV": 0.0, "states_at_fermi_level_with_spin_orbit_per_eV_per_atom": 0.35, "dimensions_of_bonding": 3, "is_polar": false, "nearest_neighbours_Å": {"Ti–C": 2.11, "Ta–C": 2.13, "Ti–Al": 2.85}, "neighbours": {"Ti1 and Ti2": "3 C at 2.11 to 2.13 Å, 3 Al at 2.85 to 2.86 Å, 5 Ti at 2.94 to 3.08 Å and 4 Ta at 2.97 to 3.08 Å", "Ta": "3 C (1 at 2.13, 1 at 2.14 and 1 at 2.15 Å), 3 Al at 2.87 Å, 8 Ti at 2.97 to 3.08 Å and 1 Ta at 2.99 Å", "Al1 and Al2": "4 Ti at 2.85 to 2.86 Å, 2 Ta at 2.87 Å and 6 Al at 3.03 to 3.12 Å [anticuboctahedron]", "C1": "2 Ta at 2.13 Å and 4 Ti at 2.13 Å [CTa₂Ti₄ octahedron]", "C2": "4 Ti (2 at 2.11 and 2 at 2.13 Å) and 2 Ta at 2.14 and 2.15 Å [CTi₄Ta₂ octahedron]"}, "lowest_mixture_of_other_formulas": [{"formula": "TiTaAlC", "space_group": "P6_3mc", "share_of_atoms": 0.667, "formation_energy_eV_per_atom": -0.733, "structure_is_from": "OQMD"}, {"formula": "Ti2AlC", "space_group": "P6_3/mmc", "share_of_atoms": 0.333, "formation_energy_eV_per_atom": -0.792, "structure_is_from": "the Materials Project"}], "energy_above_that_mixture_meV_per_atom": -3}, "structure": {"cell": {"a": 9.193, "b": 5.306, "c": 14.066, "beta": 102.59}, "sites": [["Ti", "8f", 0.1119, 0.0813, 0.0858], ["Ti", "8f", 0.2205, 0.0844, 0.4142], ["Ta", "8f", 0.0553, 0.4157, 0.9126], ["Al", "4e", 0, 0.9232, 0.25], ["Al", "8f", 0.1696, 0.4138, 0.2496], ["C", "4c", 0.25, 0.25, 0], ["C", "8f", 0.0835, 0.2493, 0.5]], "relaxed_in": "r²SCAN", "before_relaxation": {"source": "a calculated one from the Open Quantum Materials Database", "space_group": "C2/c", "cell": {"a": 9.235, "b": 5.333, "c": 14.07, "beta": 102.66}, "sites": [["Ti", "8f", 0.1119, 0.0815, 0.0859], ["Ti", "8f", 0.2205, 0.0845, 0.4141], ["Ta", "8f", 0.0552, 0.4155, 0.9124], ["Al", "4e", 0, 0.9246, 0.25], ["Al", "8f", 0.1704, 0.4122, 0.2497], ["C", "4c", 0.25, 0.25, 0], ["C", "8f", 0.0833, 0.25, 0.5]]}}, "notes_on_the_results": {"notes": ["Through its 3 C, each Ti shares edges with 2 Ti and 1 Ta, and corners with 5 Ti (Ti–C–Ti 92 to 180°) and 4 Ta. Through its 3 C, Ta shares edges with 2 Ti and 1 Ta, and corners with 8 Ti and 1 Ta (Ta–C–Ta 180°). That count leaves out Al.", "The relaxed crystal is itself among the listed phases, one from OQMD.", "No lower state came from starting with parallel or opposed spins."]}, "run_times": {"relaxation_and_ground_state": ["The learned potential PET-MAD, first guess at the structure, which DFT may not use (24 atoms): 15 s on 4 vCPUs (AMD EPYC).", "r²SCAN single point, 13 runs: from 9 s (24 atoms, 98 k-points, light settings) to 39 s (48 atoms, 60 k-points, spin-polarised, light settings) on 16 vCPUs (AMD EPYC), summing to 4.3 min.", "r²SCAN relaxation (24 atoms, 120 k-points, 5 steps): 18 s on 16 vCPUs (AMD EPYC).", "r²SCAN single point with band energies (24 atoms, 160 k-points, bands at 215 k-points): 42 s on 16 vCPUs (AMD EPYC).", "r²SCAN single point with density of states (24 atoms, 60 k-points, 480-point k-mesh for the density of states): 19 s on 16 vCPUs (AMD EPYC).", "r²SCAN+SOC single point with density of states (24 atoms, 60 k-points, 480-point k-mesh for the density of states): 80 s on 16 vCPUs (AMD EPYC).", "Together these used 1.9 vCPU-hours."]}}